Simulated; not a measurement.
{"material": "amorphous Zr₀.₆Hf₀.₄O₂ on SiGe", "family": "amorphous insulators on silicon, germanium and other cubic channels", "design": {"channel": "SiGe", "host": "Zr", "guest": "Hf", "share": 0.4, "nitrogen": 0}, "what": "one periodic stack of amorphous Zr₀.₆Hf₀.₄O₂ and SiGe(001), with two interfaces", "formula": "Hf16Zr24Ge44O96Si44", "method": "A stack is periodic, with two abrupt interfaces on SiGe(001), and has no native oxide, interlayer, hydrogen or fixed charge. The insulator has just enough extra anions to take the electrons of the faces' cut bonds. The channel is an unstrained, ordered cell of eight atoms, and not a random alloy. The insulator was melted and quenched between the faces by the learned potential PET-MAD, with every mass set to 25 u, under restraints that keep the channel whole, its back bonds free of anions, the anions apart and the film unpolarised. Then r²SCAN relaxed it for up to about eight steps at one k-point, with the channel's inner planes held, and lined up the two sides by the potentials at their atoms. The insulator's edges are medians over 6 cells of the glass alone, which PET-MAD quenched and r²SCAN relaxed. They are from PBE0 with 1/ε∞ of exact exchange, in one snapshot of PET-MAD's zero-point and 300 K vibrations. The channel's edges are HSE06's at r²SCAN's lattice, with the valence edge raised as spin–orbit coupling raises r²SCAN's. The code is our DFT code, but for the channel's lattice and spin–orbit shift and the glass's ε∞, which are VASP's.", "check_against_measurements": {"summary": "This method failed its check, against internal photoemission from one group on 12 channels and photoemission from seven groups on silicon. Between channels, a change in the insulator's conduction edge over the channel's valence edge was 0.68 eV off (root mean square), where 0.5 was allowed and predicting no change gives 0.70. A change of insulator was 0.69 eV off for electrons, against 0.64, and 0.87 for holes, against 0.92. Without silica, both were about twice as far off as predicting no change. Against internal photoemission, the conduction edges of insulators other than silica lay 0.5 eV too low on silicon, on average, and 0.5 eV too high on germanium. Barriers for holes were 0.7 eV too high on average, and Al₂O₃'s and HfO₂'s on silicon 0.9 to 2.3 eV too high. Nine of the alloy channels weren't compared, SiGe among them. The channel's gap, which the barrier for electrons subtracts, is unchecked, as are the density, the permittivity and the bonds.", "properties": {}}, "caveats": ["The potential feels no long-range field, and it sets where the ions near the interface end up, and so the interface's dipole. Melting eight pairs again in r²SCAN moved their mean barriers by up to 0.7 eV, and the standard errors leave that out.", "A stack has a gap if r²SCAN gives it over 0.3 eV at its one k-point. The others are averaged in, and the mean is unsound if they are the majority.", "By our own rule, a cell is partly crystallised if its cations' strongest Bragg peak is over half a perfect crystal's. Glassy ones have 0.15 to 0.4 of it, and some lie between.", "The hybrid's gaps of these glasses can miss those of real films by about 2 eV either way. Silica's is 9.9 eV against a measured 8.9 (Afanas'ev and Stesmans, 2000)."], "this_stack": {"electron_barrier_ev": 1.704, "hole_barrier_ev": 3.048, "r2scan_gap_at_one_k_point_ev": 0.027}, "mean_of_all_stacks": {"electron_barrier_ev": 1.736, "hole_barrier_ev": 3.017, "percent_with_a_gap": 70.0}, "partly_crystallised": false, "strongest_bragg_peak_of_the_cations": 0.256, "mean_atom_of_the_channel_faces": {"bonds_to_insulator_anions": 2.0, "bonds_to_insulator_cations": 0.0, "bonds_along_the_face": 0.0, "share_with_under_four_bonds": 0.125}, "largest_force_left_ev_angstrom": 0.146, "quench_ps": 13.8, "structure_from_learned_potential": {"lattice_angstrom": [[11.106, 0.0, 0.0], [0.0, 11.106, 0.0], [0.0, 0.0, 30.417]], "sites_fractional": [["Si", 0.9828, 0.9621, 0.4607], ["Ge", 0.2858, 0.2608, 0.4626], ["Si", 0.035, 0.523, 0.4558], ["Ge", 0.2562, 0.7134, 0.4625], ["Si", 0.5317, 0.003, 0.453], ["Ge", 0.7154, 0.2332, 0.4546], ["Si", 0.5509, 0.4135, 0.4729], ["Ge", 0.7583, 0.7709, 0.4639], ["Si", 0.1376, 0.3781, 0.4132], ["Ge", 0.3839, 0.1141, 0.4125], ["Si", 0.1248, 0.8606, 0.4155], ["Ge", 0.4021, 0.6008, 0.4134], ["Si", 0.6141, 0.3677, 0.403], ["Ge", 0.8879, 0.1222, 0.4176], ["Si", 0.6312, 0.8695, 0.408], ["Ge", 0.8819, 0.6279, 0.4155], ["Si", 0.0076, 0.2511, 0.369], ["Ge", 0.2425, 0.9953, 0.3684], ["Si", 0.0028, 0.7481, 0.3662], ["Ge", 0.2537, 0.5053, 0.3655], ["Si", 0.4931, 0.2418, 0.3626], ["Ge", 0.7543, 0.0059, 0.3665], ["Si", 0.5014, 0.7459, 0.366], ["Ge", 0.7501, 0.504, 0.367], ["Si", 0.1223, 0.125, 0.3195], ["Ge", 0.3778, 0.375, 0.3195], ["Si", 0.1223, 0.625, 0.3195], ["Ge", 0.3778, 0.875, 0.3195], ["Si", 0.6223, 0.125, 0.3195], ["Ge", 0.8778, 0.375, 0.3195], ["Si", 0.6223, 0.625, 0.3195], ["Ge", 0.8778, 0.875, 0.3195], ["Si", 0.0027, 0.0, 0.2738], ["Ge", 0.2472, 0.25, 0.2738], ["Si", 0.0027, 0.5, 0.2738], ["Ge", 0.2472, 0.75, 0.2738], ["Si", 0.5027, 0.0, 0.2738], ["Ge", 0.7472, 0.25, 0.2738], ["Si", 0.5027, 0.5, 0.2738], ["Ge", 0.7472, 0.75, 0.2738], ["Si", 0.1223, 0.375, 0.2282], ["Ge", 0.3778, 0.125, 0.2282], ["Si", 0.1223, 0.875, 0.2282], ["Ge", 0.3778, 0.625, 0.2282], ["Si", 0.6223, 0.375, 0.2282], ["Ge", 0.8778, 0.125, 0.2282], ["Si", 0.6223, 0.875, 0.2282], ["Ge", 0.8778, 0.625, 0.2282], ["Si", 0.0027, 0.25, 0.1826], ["Ge", 0.2472, 0.0, 0.1826], ["Si", 0.0027, 0.75, 0.1826], ["Ge", 0.2472, 0.5, 0.1826], ["Si", 0.5027, 0.25, 0.1826], ["Ge", 0.7472, 0.0, 0.1826], ["Si", 0.5027, 0.75, 0.1826], ["Ge", 0.7472, 0.5, 0.1826], ["Si", 0.1223, 0.125, 0.1369], ["Ge", 0.3778, 0.375, 0.1369], ["Si", 0.1223, 0.625, 0.1369], ["Ge", 0.3778, 0.875, 0.1369], ["Si", 0.6223, 0.125, 0.1369], ["Ge", 0.8778, 0.375, 0.1369], ["Si", 0.6223, 0.625, 0.1369], ["Ge", 0.8778, 0.875, 0.1369], ["Si", 0.004, 0.0008, 0.0906], ["Ge", 0.2449, 0.2502, 0.0908], ["Si", 0.0, 0.503, 0.0914], ["Ge", 0.2521, 0.751, 0.089], ["Si", 0.4938, 0.0041, 0.0912], ["Ge", 0.7549, 0.2464, 0.0944], ["Si", 0.4986, 0.5075, 0.0916], ["Ge", 0.7474, 0.7526, 0.0901], ["Si", 0.1014, 0.3611, 0.0487], ["Ge", 0.3698, 0.1244, 0.0426], ["Si", 0.1329, 0.8868, 0.045], ["Ge", 0.385, 0.6301, 0.0401], ["Si", 0.633, 0.3803, 0.0551], ["Ge", 0.8938, 0.1425, 0.046], ["Si", 0.6137, 0.8784, 0.0474], ["Ge", 0.8916, 0.6404, 0.0428], ["Si", 0.986, 0.2251, 0.9764], ["Ge", 0.2226, 0.0209, 0.9863], ["Si", 0.0478, 0.7414, 0.9974], ["Ge", 0.2258, 0.4987, 0.0079], ["Si", 0.5237, 0.2508, 0.0113], ["Ge", 0.7246, 0.0345, 0.009], ["Si", 0.5442, 0.7346, 0.9938], ["Ge", 0.7476, 0.5078, 0.0053], ["O", 0.8935, 0.7905, 0.5944], ["O", 0.0633, 0.0141, 0.4997], ["O", 0.9149, 0.7764, 0.799], ["O", 0.0332, 0.8019, 0.9499], ["O", 0.0578, 0.3272, 0.7096], ["O", 0.9314, 0.1288, 0.6726], ["Hf", 0.7198, 0.6275, 0.6963], ["O", 0.2888, 0.3192, 0.6986], ["O", 0.2611, 0.4415, 0.9554], ["O", 0.3193, 0.2393, 0.9085], ["O", 0.0444, 0.6521, 0.8747], ["Zr", 0.6847, 0.446, 0.8664], ["O", 0.5674, 0.8994, 0.7216], ["O", 0.6066, 0.4898, 0.6689], ["O", 0.3141, 0.2998, 0.6209], ["O", 0.405, 0.5326, 0.5599], ["O", 0.5009, 0.3665, 0.7379], ["O", 0.5832, 0.4541, 0.8148], ["O", 0.4741, 0.9289, 0.4938], ["Zr", 0.2709, 0.9445, 0.7422], ["O", 0.8985, 0.9638, 0.7401], ["Zr", 0.9869, 0.6819, 0.6348], ["O", 0.5449, 0.7907, 0.9445], ["O", 0.8906, 0.6706, 0.7158], ["O", 0.6864, 0.7545, 0.5169], ["O", 0.2535, 0.2128, 0.5185], ["O", 0.6267, 0.163, 0.9871], ["O", 0.4552, 0.6728, 0.8128], ["O", 0.2971, 0.7772, 0.9238], ["O", 0.7806, 0.4571, 0.7223], ["Hf", 0.3976, 0.1065, 0.8759], ["O", 0.5307, 0.8482, 0.858], ["Zr", 0.3762, 0.3396, 0.5587], ["O", 0.1643, 0.1922, 0.7814], ["Zr", 0.5456, 0.8236, 0.7858], ["Hf", 0.1847, 0.5473, 0.8274], ["O", 0.3854, 0.5664, 0.7099], ["Hf", 0.663, 0.3176, 0.7085], ["O", 0.8128, 0.5876, 0.6343], ["O", 0.0947, 0.1285, 0.9798], ["Zr", 0.7228, 0.7617, 0.5905], ["Hf", 0.0095, 0.1646, 0.7401], ["O", 0.0559, 0.5722, 0.7794], ["O", 0.0195, 0.3329, 0.6208], ["Zr", 0.4762, 0.535, 0.7714], ["O", 0.3664, 0.1115, 0.7302], ["Zr", 0.8561, 0.9458, 0.8225], ["O", 0.9601, 0.4531, 0.4929], ["Zr", 0.8815, 0.6467, 0.8497], ["O", 0.6807, 0.7757, 0.6568], ["Zr", 0.1397, 0.8029, 0.8938], ["O", 0.7364, 0.1334, 0.5792], ["Hf", 0.8843, 0.2004, 0.604], ["O", 0.6969, 0.9339, 0.7882], ["O", 0.5862, 0.3151, 0.9046], ["O", 0.0046, 0.2279, 0.548], ["Zr", 0.4249, 0.4054, 0.9194], ["O", 0.8429, 0.4785, 0.8256], ["O", 0.7917, 0.2865, 0.8714], ["O", 0.4148, 0.3579, 0.4871], ["O", 0.3381, 0.8961, 0.6824], ["O", 0.2599, 0.9937, 0.8699], ["O", 0.5021, 0.5587, 0.9005], ["Zr", 0.4281, 0.424, 0.6664], ["O", 0.0717, 0.2035, 0.8735], ["Hf", 0.1597, 0.343, 0.9056], ["O", 0.4405, 0.7252, 0.6424], ["Zr", 0.2904, 0.6996, 0.6743], ["Hf", 0.7002, 0.4528, 0.6072], ["O", 0.4483, 0.0421, 0.6268], ["O", 0.6348, 0.6217, 0.9973], ["O", 0.3918, 0.9085, 0.7863], ["Zr", 0.9644, 0.479, 0.7348], ["O", 0.9441, 0.116, 0.8073], ["O", 0.1122, 0.9434, 0.7785], ["Zr", 0.3334, 0.2667, 0.767], ["O", 0.015, 0.8399, 0.6738], ["O", 0.6239, 0.1057, 0.4709], ["O", 0.7353, 0.2884, 0.6461], ["O", 0.7402, 0.9808, 0.9548], ["Hf", 0.5182, 0.8848, 0.6566], ["O", 0.1905, 0.7687, 0.7298], ["Hf", 0.7225, 0.0036, 0.7213], ["O", 0.4069, 0.1929, 0.8205], ["Zr", 0.4344, 0.991, 0.5549], ["O", 0.874, 0.8782, 0.4787], ["O", 0.4735, 0.1686, 0.5593], ["O", 0.0647, 0.5459, 0.6797], ["O", 0.1496, 0.0729, 0.704], ["O", 0.832, 0.3775, 0.5741], ["O", 0.6615, 0.0296, 0.6591], ["Hf", 0.1303, 0.0917, 0.5518], ["O", 0.1761, 0.7262, 0.6208], ["Hf", 0.0498, 0.0071, 0.6516], ["O", 0.0227, 0.9294, 0.8626], ["O", 0.2665, 0.9678, 0.5549], ["Hf", 0.5941, 0.1708, 0.6146], ["O", 0.3056, 0.4514, 0.7877], ["O", 0.2831, 0.4591, 0.8758], ["O", 0.5099, 0.2456, 0.6704], ["Zr", 0.5079, 0.668, 0.5326], ["O", 0.2006, 0.4259, 0.5552], ["O", 0.7608, 0.5866, 0.8941], ["Zr", 0.3253, 0.1441, 0.665], ["O", 0.3186, 0.7179, 0.5205], ["O", 0.8599, 0.1956, 0.9525], ["O", 0.1351, 0.6109, 0.481], ["Hf", 0.7107, 0.1691, 0.9154], ["Hf", 0.0095, 0.8037, 0.7426], ["O", 0.7622, 0.041, 0.8714], ["O", 0.1283, 0.6213, 0.9932], ["O", 0.6578, 0.3361, 0.498], ["Zr", 0.0073, 0.4078, 0.5537], ["Zr", 0.6615, 0.8969, 0.902], ["O", 0.4653, 0.3529, 0.981], ["O", 0.9308, 0.3157, 0.7701], ["O", 0.2812, 0.5256, 0.6365], ["O", 0.7888, 0.811, 0.8671], ["O", 0.5398, 0.3629, 0.5972], ["Zr", 0.4182, 0.7142, 0.881], ["O", 0.0347, 0.3468, 0.9532], ["O", 0.0676, 0.421, 0.8543], ["O", 0.9821, 0.0409, 0.5925], ["O", 0.1901, 0.0969, 0.6216], ["O", 0.6303, 0.6052, 0.5784], ["Zr", 0.2303, 0.6036, 0.5715], ["Zr", 0.1485, 0.3927, 0.6565], ["O", 0.5552, 0.8594, 0.5825], ["O", 0.5565, 0.5533, 0.4881], ["O", 0.6095, 0.6651, 0.7477], ["O", 0.5512, 0.0618, 0.9052], ["Zr", 0.1195, 0.061, 0.8343], ["Hf", 0.9382, 0.3036, 0.8348], ["O", 0.7167, 0.1718, 0.7389], ["O", 0.2491, 0.708, 0.8469], ["O", 0.0434, 0.5755, 0.5824]]}, "structure_after_r2scan": {"lattice_angstrom": [[11.106, 0.0, 0.0], [0.0, 11.106, 0.0], [0.0, 0.0, 30.417]], "sites_fractional": [["Si", 0.9759, 0.9603, 0.458], ["Ge", 0.2777, 0.2588, 0.4606], ["Si", 0.0253, 0.5177, 0.4535], ["Ge", 0.2437, 0.7123, 0.4619], ["Si", 0.5255, 0.0034, 0.4507], ["Ge", 0.7094, 0.2312, 0.4533], ["Si", 0.5417, 0.4109, 0.4704], ["Ge", 0.7521, 0.7688, 0.4619], ["Si", 0.1327, 0.3745, 0.4128], ["Ge", 0.3777, 0.115, 0.4117], ["Si", 0.1205, 0.8605, 0.4136], ["Ge", 0.3887, 0.6121, 0.411], ["Si", 0.6124, 0.3656, 0.4013], ["Ge", 0.8839, 0.123, 0.4163], ["Si", 0.6273, 0.8687, 0.4073], ["Ge", 0.8746, 0.6262, 0.4149], ["Si", 0.0051, 0.2495, 0.3679], ["Ge", 0.2411, 0.9934, 0.3671], ["Si", 0.9988, 0.7448, 0.3657], ["Ge", 0.25, 0.5002, 0.3652], ["Si", 0.4906, 0.2396, 0.362], ["Ge", 0.7519, 0.0043, 0.366], ["Si", 0.5008, 0.7462, 0.365], ["Ge", 0.7483, 0.5019, 0.3659], ["Si", 0.1223, 0.125, 0.3195], ["Ge", 0.3778, 0.375, 0.3195], ["Si", 0.1223, 0.625, 0.3195], ["Ge", 0.3778, 0.875, 0.3195], ["Si", 0.6223, 0.125, 0.3195], ["Ge", 0.8778, 0.375, 0.3195], ["Si", 0.6223, 0.625, 0.3195], ["Ge", 0.8778, 0.875, 0.3195], ["Si", 0.0027, 0.0, 0.2738], ["Ge", 0.2472, 0.25, 0.2738], ["Si", 0.0027, 0.5, 0.2738], ["Ge", 0.2472, 0.75, 0.2738], ["Si", 0.5027, 0.0, 0.2738], ["Ge", 0.7472, 0.25, 0.2738], ["Si", 0.5027, 0.5, 0.2738], ["Ge", 0.7472, 0.75, 0.2738], ["Si", 0.1223, 0.375, 0.2282], ["Ge", 0.3778, 0.125, 0.2282], ["Si", 0.1223, 0.875, 0.2282], ["Ge", 0.3778, 0.625, 0.2282], ["Si", 0.6223, 0.375, 0.2282], ["Ge", 0.8778, 0.125, 0.2282], ["Si", 0.6223, 0.875, 0.2282], ["Ge", 0.8778, 0.625, 0.2282], ["Si", 0.0027, 0.25, 0.1826], ["Ge", 0.2472, 0.0, 0.1826], ["Si", 0.0027, 0.75, 0.1826], ["Ge", 0.2472, 0.5, 0.1826], ["Si", 0.5027, 0.25, 0.1826], ["Ge", 0.7472, 0.0, 0.1826], ["Si", 0.5027, 0.75, 0.1826], ["Ge", 0.7472, 0.5, 0.1826], ["Si", 0.1223, 0.125, 0.1369], ["Ge", 0.3778, 0.375, 0.1369], ["Si", 0.1223, 0.625, 0.1369], ["Ge", 0.3778, 0.875, 0.1369], ["Si", 0.6223, 0.125, 0.1369], ["Ge", 0.8778, 0.375, 0.1369], ["Si", 0.6223, 0.625, 0.1369], ["Ge", 0.8778, 0.875, 0.1369], ["Si", 0.0038, 0.9999, 0.0892], ["Ge", 0.2475, 0.248, 0.0912], ["Si", 0.9996, 0.504, 0.0921], ["Ge", 0.2512, 0.7514, 0.0883], ["Si", 0.4918, 0.0031, 0.0905], ["Ge", 0.7567, 0.245, 0.0937], ["Si", 0.4969, 0.5079, 0.0916], ["Ge", 0.7446, 0.7539, 0.09], ["Si", 0.1075, 0.3653, 0.0506], ["Ge", 0.3647, 0.1198, 0.0415], ["Si", 0.1358, 0.8892, 0.043], ["Ge", 0.381, 0.626, 0.0384], ["Si", 0.6243, 0.3713, 0.0556], ["Ge", 0.8888, 0.1365, 0.0427], ["Si", 0.6091, 0.875, 0.0454], ["Ge", 0.8974, 0.6455, 0.0432], ["Si", 0.973, 0.2041, 0.9727], ["Ge", 0.2259, 0.0162, 0.9819], ["Si", 0.0506, 0.7441, 0.9957], ["Ge", 0.2211, 0.4988, 0.0065], ["Si", 0.5163, 0.2469, 0.0095], ["Ge", 0.7174, 0.0294, 0.0067], ["Si", 0.5368, 0.7289, 0.993], ["Ge", 0.7341, 0.524, 0.0189], ["O", 0.8817, 0.779, 0.59], ["O", 0.0555, 0.0114, 0.4971], ["O", 0.8987, 0.7692, 0.7963], ["O", 0.0296, 0.7999, 0.9475], ["O", 0.036, 0.3185, 0.7069], ["O", 0.9144, 0.1233, 0.6687], ["Hf", 0.7035, 0.6193, 0.6946], ["O", 0.2705, 0.3093, 0.6966], ["O", 0.2482, 0.4339, 0.9543], ["O", 0.3031, 0.2286, 0.9082], ["O", 0.0326, 0.6495, 0.8709], ["Zr", 0.6653, 0.4386, 0.8635], ["O", 0.5506, 0.8921, 0.7186], ["O", 0.5896, 0.4819, 0.6659], ["O", 0.3001, 0.2901, 0.6182], ["O", 0.3926, 0.5268, 0.558], ["O", 0.4819, 0.3581, 0.7343], ["O", 0.5731, 0.4425, 0.8092], ["O", 0.4633, 0.93, 0.4906], ["Zr", 0.2532, 0.9377, 0.74], ["O", 0.8858, 0.9608, 0.7347], ["Zr", 0.9731, 0.6737, 0.6322], ["O", 0.5306, 0.7788, 0.9424], ["O", 0.8726, 0.6629, 0.7149], ["O", 0.6784, 0.7471, 0.514], ["O", 0.2423, 0.2087, 0.5158], ["O", 0.6198, 0.1608, 0.9843], ["O", 0.4448, 0.6638, 0.8105], ["O", 0.2864, 0.7651, 0.921], ["O", 0.7632, 0.4483, 0.7188], ["Hf", 0.3767, 0.0925, 0.8768], ["O", 0.5159, 0.8389, 0.8555], ["Zr", 0.364, 0.3316, 0.5569], ["O", 0.1449, 0.1856, 0.7784], ["Zr", 0.5315, 0.8152, 0.7831], ["Hf", 0.1659, 0.5363, 0.829], ["O", 0.3661, 0.5564, 0.7082], ["Hf", 0.6456, 0.3095, 0.7065], ["O", 0.7954, 0.5838, 0.6312], ["O", 0.0916, 0.1183, 0.9704], ["Zr", 0.7118, 0.7481, 0.589], ["Hf", 0.9909, 0.1564, 0.7384], ["O", 0.0443, 0.5545, 0.7786], ["O", 0.0126, 0.3204, 0.6172], ["Zr", 0.4573, 0.5248, 0.7697], ["O", 0.3493, 0.104, 0.7279], ["Zr", 0.8384, 0.938, 0.8224], ["O", 0.9503, 0.4472, 0.4904], ["Zr", 0.8668, 0.6394, 0.8479], ["O", 0.6654, 0.7685, 0.6545], ["Zr", 0.1311, 0.7986, 0.8911], ["O", 0.7225, 0.1281, 0.5764], ["Hf", 0.8696, 0.1941, 0.6021], ["O", 0.6847, 0.9237, 0.7839], ["O", 0.5673, 0.303, 0.9003], ["O", 0.9896, 0.2213, 0.5438], ["Zr", 0.4094, 0.3936, 0.9179], ["O", 0.8268, 0.4732, 0.8223], ["O", 0.7733, 0.2797, 0.8686], ["O", 0.4064, 0.3541, 0.4844], ["O", 0.3224, 0.8873, 0.6803], ["O", 0.2396, 0.9789, 0.868], ["O", 0.4909, 0.5427, 0.8948], ["Zr", 0.4111, 0.4151, 0.6652], ["O", 0.0573, 0.1975, 0.8708], ["Hf", 0.1414, 0.3323, 0.9073], ["O", 0.4248, 0.7143, 0.6411], ["Zr", 0.274, 0.6916, 0.6732], ["Hf", 0.6854, 0.4437, 0.6055], ["O", 0.4332, 0.031, 0.6238], ["O", 0.6329, 0.617, 0.9901], ["O", 0.3756, 0.8955, 0.7824], ["Zr", 0.9461, 0.4706, 0.7343], ["O", 0.9268, 0.1076, 0.8055], ["O", 0.0948, 0.9384, 0.7759], ["Zr", 0.3145, 0.2573, 0.7661], ["O", 0.9949, 0.8319, 0.67], ["O", 0.622, 0.102, 0.4685], ["O", 0.7192, 0.2803, 0.6439], ["O", 0.7242, 0.974, 0.9521], ["Hf", 0.5014, 0.8743, 0.6544], ["O", 0.1693, 0.7637, 0.7263], ["Hf", 0.7065, 0.9944, 0.7181], ["O", 0.3764, 0.1743, 0.82], ["Zr", 0.4197, 0.9806, 0.5525], ["O", 0.8671, 0.8768, 0.4756], ["O", 0.4602, 0.1587, 0.5564], ["O", 0.0443, 0.5374, 0.6774], ["O", 0.1322, 0.0654, 0.7012], ["O", 0.8216, 0.3724, 0.5732], ["O", 0.6461, 0.019, 0.6555], ["Hf", 0.1175, 0.0875, 0.5503], ["O", 0.162, 0.718, 0.6193], ["Hf", 0.0331, 0.0002, 0.6493], ["O", 0.0055, 0.9222, 0.8595], ["O", 0.2521, 0.9616, 0.5499], ["Hf", 0.58, 0.1608, 0.6121], ["O", 0.291, 0.4405, 0.7871], ["O", 0.2653, 0.4439, 0.8747], ["O", 0.4943, 0.237, 0.6673], ["Zr", 0.4958, 0.6621, 0.5315], ["O", 0.189, 0.4202, 0.5517], ["O", 0.7458, 0.5771, 0.8912], ["Zr", 0.3098, 0.1356, 0.6628], ["O", 0.3066, 0.7128, 0.5186], ["O", 0.8517, 0.1773, 0.9451], ["O", 0.1246, 0.6074, 0.4778], ["Hf", 0.6936, 0.16, 0.913], ["Hf", 0.9901, 0.8014, 0.74], ["O", 0.7406, 0.0322, 0.8681], ["O", 0.1239, 0.6198, 0.9899], ["O", 0.6489, 0.3351, 0.4959], ["Zr", 0.9962, 0.3996, 0.551], ["Zr", 0.6434, 0.8876, 0.9009], ["O", 0.4583, 0.3491, 0.979], ["O", 0.9135, 0.3072, 0.769], ["O", 0.2651, 0.5166, 0.6347], ["O", 0.7718, 0.8027, 0.865], ["O", 0.5272, 0.3538, 0.5933], ["Zr", 0.4075, 0.7022, 0.8784], ["O", 0.018, 0.336, 0.9558], ["O", 0.0445, 0.4168, 0.8579], ["O", 0.9694, 0.0355, 0.5896], ["O", 0.1777, 0.0835, 0.6191], ["O", 0.6195, 0.593, 0.5742], ["Zr", 0.2183, 0.5957, 0.5705], ["Zr", 0.131, 0.3857, 0.656], ["O", 0.535, 0.8394, 0.578], ["O", 0.5421, 0.5514, 0.4844], ["O", 0.5893, 0.6575, 0.7437], ["O", 0.5339, 0.0508, 0.9032], ["Zr", 0.1017, 0.0543, 0.8324], ["Hf", 0.9211, 0.2983, 0.8339], ["O", 0.7014, 0.1629, 0.7351], ["O", 0.239, 0.6962, 0.8444], ["O", 0.0314, 0.5675, 0.5802]]}, "definitions": "The barrier for holes is the channel's valence edge less the insulator's, and that for electrons is the insulator's conduction edge less the channel's. By our own rule, the glass's valence edge passes over one filled level for every 20 anions, which in oxides usually puts it 0.2 to 0.7 eV under the highest, and with nitrogen can put it further. Its conduction edge passes over up to as many empty levels that are spread over fewer than ten atoms.", "run_times": ["r²SCAN and HSE06 on the channel's crystal in our DFT code (8 atoms): 40 s on 16 vCPUs (AMD EPYC).", "melt, quench and vibrations of the glass with PET-MAD, 6 runs (99 atoms): 1,718 to 1,877 s each on 4 vCPUs (AMD EPYC).", "r²SCAN relaxation of the glass in our DFT code, 6 runs (99 atoms): 141 to 843 s each on 16 vCPUs (AMD EPYC, Intel Xeon).", "levels of the glass in our DFT code, once with HSE06 and twice with dielectric-dependent PBE0, 6 runs (99 atoms): 269 to 452 s each on 16 vCPUs (AMD EPYC).", "melt and quench of the insulator on the channel with PET-MAD, 10 runs (224 atoms): 960 to 1,468 s each on 16 vCPUs (AMD EPYC).", "r²SCAN relaxation of the stack in our DFT code, 10 runs (224 atoms): 193 to 533 s each on 16 vCPUs (AMD EPYC, Intel Xeon)."]}